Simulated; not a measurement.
{"formula": "Rh2AuGe4", "space_group": "R-3m", "property": "optical response and colour of a metal", "method": {"name": "r²SCAN", "program": "dft", "known_error": "In our tests on 21 metals, its reflectance near 633 nm missed the measured one by 4 percentage points in the median, but by 19 to 28 in copper, TiN and AuAl₂, and in an earlier test by 38 in VN."}, "notes": ["The spectrum is that of independent particles, without local fields or spin–orbit coupling. The free electrons' damping isn't calculated, but taken as 0.1 eV. The transitions between bands are smeared by 0.1 eV, and their lifetimes, which would smooth peaks and dips, are left out.", "A reflectance is a flat surface's at normal incidence, and the colour is that of its mirror reflection in daylight. They and ε are means over polarisations. The film is free-standing and has that mean ε, and the sunlight is AM1.5G. The sphere is far smaller than the wavelength, and a value for a range is a mean over photon energy.", "The lowest plasmon is taken as the first energy at which ε₁ rises through zero with an ε₂ under 2, or under 5 if that zero is sharp. The strongest peak of energy loss can lie far higher. Over 8 eV ε₁ often grazes zero, so the plasmon can be many eV wide, and another zero could have counted. Its energy hasn't been tested against measurement."], "structure": {"cell": {"a": 3.927, "c": 27.149}, "sites": [["Rh", "6c", 0, 0, 0.1003], ["Au", "3a", 0, 0, 0], ["Ge", "6c", 0, 0, 0.195], ["Ge", "6c", 0, 0, 0.3893]], "relaxed_in": "r²SCAN", "starting_structure": "a calculated one from the Open Quantum Materials Database"}, "values": {"unscreened_plasma_energy_of_free_electrons_eV": 5.85, "least_unscreened_plasma_energy_over_polarisations_eV": 4.88, "polarisation_of_plasmon_and_onset": "across c", "lowest_plasmon_eV": 17.6, "interband_onset_eV": null, "reflectance_percent": {"450 nm": 54, "550 nm": 51, "633 nm": 52, "650 nm": 53}, "permittivity_at_633_nm": {"ε1": -2.8, "ε2": 15}, "interband_ε2": {"0.5 eV": 66, "0.75 eV": 43, "1 eV": 29, "1.25 eV": 28, "1.5 eV": 21, "2 eV": 15, "3 eV": 14, "5 eV": 8.3}, "plasmonic_quality_−ε1/ε2_at_633_nm": 0.18, "colour_CIELAB": {"L*": 77, "a*": 1, "b*": -2, "C*": 2}, "sunlight_absorbed_by_an_opaque_piece_percent": 37, "daylight_through_a_10_nm_film_percent": 27, "width_of_hyperbolic_range_eV": 0.0, "absorption_of_a_small_sphere_in_water_um2_per_um3": {"400 to 700 nm": 15, "700 to 1350 nm": 5.8}, "mean_interband_ε2_from_800_to_2500_nm": 35}, "ground_state": {"method": "r²SCAN", "program": "dft", "energy_above_hull_meV_per_atom": 93, "magnetic_order": "none"}, "notes_on_the_results": {"notes": ["The free electrons' plasma energy is 5.85 eV (6.3 across c and 4.9 along c). The plasmon is given for light polarised across c, where the crystal conducts best. That polarisation's ε₁ first rises through zero at 5.70 eV, but with an ε₂ of 6.1 that is too damped to count as a plasmon. The lowest zero that is sharp, or has little loss, is the plasmon at 17.60 eV.", "Up to 8 eV, the mean ε₂ of the transitions between bands has a local peak of 8.7 at 6.0 eV. For light polarised across c, the ε₂ of the transitions between bands is already over 1 at 0.3 eV, the lowest energy that is looked at, so no onset is given. A clear window, in which it stays under 1 just above the plasmon, is looked for only where the plasmon lies under 5 eV.", "At 633 nm, by axis, ε is −6.5 + 18i across c and 4.5 + 10i along c. Depending on the polarisation, it reflects 60% across c and 37% along c, a contrast of 23 points.", "The absorption of a small sphere of it in water has no strong, clear peak between 0.5 and 5 eV, but rises to 67 μm² per μm³ by 5 eV. The sphere's plasmon needs ε₁ near −3.5 and a small ε₂.", "From 1.70 eV to 4.63 eV, ε₁ is negative for one polarisation and positive for another, and that is the widest of several such stretches. But to count as hyperbolic it has to be larger in size than ε₂ in both, and no such range is 0.05 eV wide. Within that stretch it comes nearest at 2.80 eV, where ε is −5.9 + 15i across c and 7.0 + 15i along c."]}, "run_times": {"this_property": ["r²SCAN single point with independent-particle optics (7 atoms, 578 k-points, 289-point k-mesh for the optics, 104 bands, k·p interpolation between the k-points): 59 s on 4 vCPUs (AMD EPYC)."]}}